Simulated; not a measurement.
{"formula": "CrTa2O5N", "space_group": "Cmmm", "property": "refractive index and optical absorption", "method": {"name": "r²SCAN+U by independent particles, moved to HSE06's gap, without excitons, local fields, phonons or spin–orbit coupling", "program": "dft", "known_error": "We have no test on magnets, and in our tests on 54 other crystals with direct gaps over 1.2 eV, it missed the refractive index measured below the gap by 3% on average."}, "notes": ["In a magnet one shift for all transitions is crude, and those within an ion's own shell, which colour many such crystals, are missing.", "The onsets share the error of HSE06's gap. In our tests on 44 magnetic insulators of 3d metals, HSE06 missed the measured gap, mostly an edge of absorption, by 0.7 eV on average, and was usually too wide.", "The remaining notes are on the crystal's structure and ground state.", "In our tests on oxides, the gap in r²SCAN with a U missed measured ones by 0.5 eV on average, and was about as often too wide as too narrow.", "r²SCAN+U can choose the wrong magnetic order, or give one to a crystal that really has none."], "caution": "The crystal's structure or ground state is in some doubt; see the notes after the results.", "values": {"refractive_index_at_long_wavelengths": 2.39, "electronic_permittivity": 5.7, "refractive_index_at_589_nm": 2.5, "refractive_index_at_589_nm_by_polarisation": {"along a": 2.58, "along b": 2.26, "along c": 2.63}, "birefringence_at_long_wavelengths": 0.315, "birefringence_at_589_nm": 0.37, "abbe_number": 16, "onset_of_direct_absorption_at_1_per_μm_eV": 3.55, "onset_above_band_gap_eV": 0.66, "onset_of_direct_absorption_at_10_per_μm_eV": 3.81, "direct_absorption_at_589_nm_per_μm": 0, "efficiency_of_an_ideal_solar_cell_0.5_μm_thick_by_direct_absorption_percent": 1.2}, "structure": {"cell": {"a": 6.605, "b": 6.653, "c": 9.197}, "sites": [["Cr", "2a", 0, 0, 0], ["Cr", "2c", 0.5, 0, 0.5], ["Ta", "4k", 0, 0, 0.3434], ["Ta", "4l", 0, 0.5, 0.1679], ["O", "4i", 0, 0.3048, 0], ["O", "8n", 0, 0.3052, 0.3271], ["O", "8o", 0.1987, 0, 0.1631], ["N", "4h", 0.1968, 0, 0.5]], "relaxed_in": "r²SCAN+U (U = 1 eV on Cr)", "starting_structure": "a calculated one from the Alexandria database"}, "ground_state": {"method": "r²SCAN+U", "program": "dft", "energy_above_hull_meV_per_atom": 44, "magnetic_order": "antiferromagnetic"}, "notes_on_the_results": {"notes": ["Every transition is moved up by 0.99 eV, which makes the least direct gap 2.99 eV, as in HSE06. The band gap in HSE06 is 2.90 eV, and without phonons nothing is absorbed between the two.", "The transition across r²SCAN+U's least direct gap is forbidden or nearly so: its Kane energy 2|p|²/m is under 0.01 eV. The first transition at that point whose mean Kane energy is 1 eV or more lies 0.98 eV higher.", "Direct absorption that is under 1 per μm, but can still matter in a thick piece, begins at the least direct gap of 2.99 eV.", "Some polarisation reaches 1 per μm at 3.51 eV, and at 3.83 eV all of them do, a spread of 0.32 eV. By axis, it is first reached at 3.55 eV along a, 3.83 eV along b and 3.51 eV along c.", "Up to 10 eV, the mean ε₂, smoothed by 0.1 eV, has a peak of 6.7 at 6.5 eV.", "Sunlight (AM1.5G) offers 2.5 mA/cm² above the band gap of 2.90 eV, of which a film 500 nm thick on a mirror, with no reflection at its front, absorbs 0.5 by direct transitions. With only the radiative loss of a perfect absorber with that gap, a film's efficiency would be 1.2%.", "The remaining notes are on the crystal's structure and ground state.", "In rougher runs, whose k-points may differ, another magnetic order lies only 2.5 meV per Cr above the one that is given, and has a gap in r²SCAN+U that is about 0.5 eV narrower."]}, "run_times": {"this_property": ["HSE06 single point with band energies (36 atoms, 20 k-points, bands at 8 k-points, spin-polarised): 2.1 min on 16 vCPUs (AMD EPYC).", "r²SCAN+U single point with independent-particle optics (36 atoms, 96 k-points, 304 bands, k·p interpolation between the k-points, spin-polarised): 4.6 min on 16 vCPUs (AMD EPYC).", "r²SCAN+U single point with independent-particle optics (36 atoms, 96 k-points, 1 k-point for the optics, 109 empty bands, spin-polarised): 89 s on 16 vCPUs (AMD EPYC).", "Together these used 2.2 vCPU-hours."]}}